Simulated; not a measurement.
{"formula": "MnS2", "space_group": "Pmn2_1", "property": "refractive index and optical absorption", "method": {"name": "r²SCAN+rVV10 by independent particles, moved to HSE06's gap, without excitons, local fields, phonons or spin–orbit coupling", "program": "dft", "known_error": "We have no test on magnets, and in our tests on 54 other crystals with direct gaps over 1.2 eV, it missed the refractive index measured below the gap by 3% on average."}, "notes": ["In a magnet one shift for all transitions is crude, and those within an ion's own shell, which colour many such crystals, are missing. Local fields would lower the index and the absorption most for light polarised perpendicular to its layers. In our tests on four layered semiconductors, that index less the one within the layers was 0.2 to 0.6 too high, so a large birefringence may be half the real one, and a small one many times too small or of the wrong sign.", "HSE06 can hold up moments and open a false gap in a compound that is really a metal, as many with one d electron or a mixed valence are.", "The onsets share the error of HSE06's gap. In our tests on 44 magnetic insulators of 3d metals, HSE06 missed the measured gap, mostly an edge of absorption, by 0.7 eV on average, and was usually too wide.", "The remaining notes are on the crystal's structure and ground state.", "Without a U, the gap in r²SCAN+rVV10 of a compound with moments on an open d shell can be several times too narrow.", "r²SCAN+rVV10 can choose the wrong magnetic order, or give one to a crystal that really has none."], "caution": "The crystal's structure or ground state is in some doubt; see the notes after the results.", "structure": {"cell": {"a": 3.345, "b": 5.75, "c": 11.4}, "sites": [["Mn", "2a", 0, -0.0768, 0], ["Mn", "2a", 0, 0.5852, 0.4989], ["S", "2a", 0, 0.2465, 0.3856], ["S", "2a", 0, 0.2535, 0.8812], ["S", "2a", 0, 0.5844, 0.113], ["S", "2a", 0, 0.9153, 0.6174]], "relaxed_in": "r²SCAN+rVV10", "starting_structure": "a calculated one from the Open Quantum Materials Database"}, "values": {"refractive_index_at_long_wavelengths": 3.68, "electronic_permittivity": 13.5, "refractive_index_at_589_nm": 3.98, "refractive_index_at_589_nm_by_polarisation": {"along a": 3.82, "along b": 4.5, "along c": 3.63}, "birefringence_at_long_wavelengths": 0.912, "birefringence_at_589_nm": 0.866, "abbe_number": null, "onset_of_direct_absorption_at_1_per_μm_eV": 1.29, "onset_above_band_gap_eV": 0.49, "onset_of_direct_absorption_at_10_per_μm_eV": 1.58, "direct_absorption_at_589_nm_per_μm": 29, "efficiency_of_an_ideal_solar_cell_0.5_μm_thick_by_direct_absorption_percent": 17.3}, "measured": ["Measured on MnS2 (hauerite, pyrite type, Pa-3): electronic permittivity 6.139 (infrared spectrum).", "Measured on MnS2 (hauerite, Pa-3): refractive index 2.69 (single crystal, at 671 nm, lithium light).", "Measured on MnS2 (hauerite, Pa-3): refractive index 2.58 (at 910 nm).", "Measured on MnS2 (hauerite, Pa-3): refractive index 2.69 (at 671 nm)."], "ground_state": {"method": "r²SCAN+rVV10", "program": "dft", "energy_above_hull_meV_per_atom": 0, "magnetic_order": "antiferromagnetic"}, "notes_on_the_results": {"notes": ["Every transition is moved up by 0.55 eV, which makes the least direct gap 1.13 eV, as in HSE06. The band gap in HSE06 is 0.80 eV, and without phonons nothing is absorbed between the two.", "The transition across r²SCAN+rVV10's least direct gap is forbidden or nearly so: its Kane energy 2|p|²/m is under 0.01 eV. The first transition at that point whose mean Kane energy is 1 eV or more lies 0.43 eV higher.", "Some polarisation reaches 1 per μm at 1.27 eV, and at 1.54 eV all of them do, a spread of 0.27 eV. By axis, it is first reached at 1.27 eV along a, 1.28 eV along b and 1.54 eV along c.", "Up to 8 eV, the mean ε₂, smoothed by 0.1 eV, has peaks of 12 at 1.8 eV and 18 at 2.9 eV.", "Light of 589 nm lies above the direct gap, so the index there is the real part of a complex one, which we haven't tested and which can change fast with the wavelength. The mean index doesn't rise from 656 nm to 486, where it is 4.19 and 4.12, so it has no Abbe number.", "Sunlight (AM1.5G) offers 54.8 mA/cm² above the band gap of 0.80 eV, of which a film 500 nm thick on a mirror, with no reflection at its front, absorbs 37.4 by direct transitions. With only the radiative loss of a perfect absorber with that gap, a film's efficiency would be 17.3%. With so indirect a gap a real film also absorbs with a phonon's help, as silicon does, and could be far more efficient.", "The remaining notes are on the crystal's structure and ground state.", "The crystal's relaxation moved far from the starting structure."]}, "run_times": {"this_property": ["HSE06 single point with band energies (24 atoms, 24 k-points, bands at 6 k-points, spin-polarised): 2.2 min on 16 vCPUs (Intel Xeon).", "HSE06 single point with band energies (24 atoms, 24 k-points, bands at 6 k-points, spin-polarised): 2.1 min on 32 vCPUs (Intel Xeon).", "PBEsol+U single point, 6 runs (24 atoms, 6 k-points, spin-polarised): 11 to 16 s each on 4 vCPUs (Intel Xeon), summing to 87 s.", "PBEsol+U search for the lowest filling of the orbitals (24 atoms, 6 k-points, spin-polarised, light settings): 42 s on 4 vCPUs (Intel Xeon).", "r²SCAN+rVV10 single point with independent-particle optics (24 atoms, 108 k-points, 235 bands, k·p interpolation between the k-points, spin-polarised): 87 s on 16 vCPUs (AMD EPYC).", "r²SCAN+rVV10 single point with independent-particle optics (24 atoms, 108 k-points, 1 k-point for the optics, 73 empty bands, spin-polarised): 1.8 min on 16 vCPUs (Intel Xeon).", "Together these used 2.7 vCPU-hours."]}}